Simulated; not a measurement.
{"step": "Al(N(CH3)2)Cl2* → AlCl2* + N(CH3)2*", "face": "Al₃Ti(110)", "about": "Part of a network of reactions for the thermal atomic layer deposition of Al3Ti on itself. The slab was cut from the crystal at rev-vdW-DF2's lattice (a = 3.833, c = 8.610 Å), and is 8.1 Å thick, with its lowest 57% of atoms held and Al outermost. In rev-vdW-DF2 it had the lowest surface energy of 23 endings of 9 low-index faces that aren't polar, each in its smallest cell, at chemical potentials midway between those of the film's equilibria with its two neighbouring solids. In rev-vdW-DF2's tests of this slab with Cl, CO and an adatom, a finer k-mesh than the energies' moved an energy of adsorption by up to 0.03 eV (1.9%), a wider cell (where the site was the same) by 0.007 eV (0.5%), and more held layers by 0.07 eV (4.5%), where the percentages are of those energies' mean size.", "method": "Plane-wave PAW DFT in our DFT code. rev-vdW-DF2 made the structures and vibrations, from starts that learned potentials proposed, and r²SCAN+rVV10, optB88-vdW and RPBE are single points on those structures. optB88-vdW is close kin to rev-vdW-DF2, so their agreement shows little, and RPBE has no dispersion, so it binds large fragments too weakly. A star marks what is adsorbed. Each fragment is alone in its cell on a clean face, where a film that grows is crowded and rough. Energies are electronic, with no zero-point energy unless they say so. The slab is Al66Ti18, with its lowest 48 atoms held, in a cell of 1.40 nm² by 25 Å, with a dipole correction. Its k-mesh is 2×2 shifted for structures and 3×3 shifted for energies, which are extrapolated from a Gaussian smearing of 0.2 eV. Each energy had a search for lower electronic states. rev-vdW-DF2's also tested for a magnet, and the other methods have spin only where it found one. Wavenumbers are with the slab held still, so by the reduced mass the stretch of a bond to one of its atoms is too low, by up to about half where that atom is much the lighter. Reactants and products are each at their lowest found, and apart, from runs that aren't among those timed here. Free molecules and solids were relaxed in rev-vdW-DF2 too, in cells and meshes of their own, and each method has one cutoff for them and the slab. Atoms count as bonded within 1.22 times the sum of their covalent radii plus 0.1 Å, and hollows of different stacking aren't told apart.", "search": "The learned potential PET-MAD began 18 scans and 40 guesses with the bonds half made, and refined the lowest, which it also tried at 24 other places. Another learned potential climbed from 32 copies of the lowest tops. DFT tried 2 of the lowest paths, and a lower one may exist. Moves between sites and conformers are taken to be faster than the step. One calculator jumped between all these structures, which is the likely cause of any warning on its trajectory's energy.", "known_errors": ["Against 15 barriers of small molecules on Ru, Rh, Ir and NiAl, derived from measurements (three are those of functionals that match molecular beams, one of them RPBE), the mean absolute error was 0.41 eV (46% of the mean size) in rev-vdW-DF2, 0.50 (55%) in r²SCAN+rVV10, 0.35 (39%) in optB88-vdW and 0.16 (18%) in RPBE. On average rev-vdW-DF2 put the 7 from the gas 0.56 eV (77%) too low, the 5 splittings on the surface 0.29 eV (31%) too low and the 3 recombinations 0.28 eV (22%) too high. In rev-vdW-DF2, 29 differences between them of over 0.2 eV (0.87 on average) were 58% off, and 86% had the right sign. So rev-vdW-DF2 missed our pass mark (0.2 eV and 25%, with differences under 50% off and 85% right in sign). RPBE met it. Trends between faces are barely tested. No measured case had a halogen, a precursor or a large ligand, or was on Mo or a silicide.", "In all 26 whole reactions that were checked against tabulated enthalpies (of metal halides, carbonyls and RuO₄), all four methods put the way from the gaseous precursor to the film too far uphill, by a mean 1.6 to 1.9 eV a molecule (47% to 57% of the mean size). Their spread doesn't show this error, and how it's shared among the steps is unknown.", "A random 162 steps were searched again on PET-MAD alone, about three times as hard and from another seed. In rev-vdW-DF2 its top was over 0.1 eV lower (about 14% of a typical barrier) in 24, and that much higher in 11. Only 10 of the lower ones were converged saddles that lead to the products, and those were at most 0.5 eV lower.", "As a test of the program alone, VASP made r²SCAN+rVV10 single points on the same structures for 1099 steps of smaller fragments without spin. Its barriers differed from our DFT code's by a mean 0.004 eV (0.6% of their mean size), and by at most 0.03."], "outcome": "The top is a saddle that was converged on DFT's forces, with a negative curvature along its mode. DFT relaxations from its two sides gave the structures before and after it. Those could stop at 0.05 eV/Å, so either may be a shelf and no true minimum.", "top_above_the_reactants_eV": {"rev-vdW-DF2": 0.93, "r²SCAN+rVV10": 1.02, "optB88-vdW": 0.94, "RPBE": 0.85, "range": "0.17 eV, 18% of their mean size (0.09 eV without RPBE)"}, "top_above_the_free_molecule_eV": {"rev-vdW-DF2": -1.55, "r²SCAN+rVV10": -1.59, "optB88-vdW": -1.54, "RPBE": -0.44, "range": "1.15 eV, 90% of their mean size (0.05 eV without RPBE)", "signs": "agree"}, "reaction_energy_eV": {"rev-vdW-DF2": 0.33, "r²SCAN+rVV10": 0.37, "optB88-vdW": 0.36, "RPBE": 0.21, "range": "0.16 eV, 50% of their mean size (0.04 eV without RPBE)", "signs": "agree"}, "rates": {"about": "By transition-state theory, at kT/h over the highest in free energy of the top and the two sides, with no tunnelling, diffusion or count of equivalent paths. Where two fragments meet, a constant is per site, and is to be multiplied by both coverages. The adsorbate's atoms vibrate harmonically on a rigid slab, with imaginary modes and those under 50 cm⁻¹ raised to that, which understates the entropy of what is loosely bound.", "°C": [200, 300, 400], "forward": {"rev-vdW-DF2_zero_point_change_to_the_top_eV": -0.05, "rev-vdW-DF2_prefactor_over_the_top_at_300_°C_per_s": "2.9e+13", "log10_rate_constant_per_s": {"rev-vdW-DF2": [4.0, 5.7, 6.9], "r²SCAN+rVV10": [3.1, 5.0, 6.3], "optB88-vdW": [3.9, 5.6, 6.8], "RPBE": [4.9, 6.5, 7.5], "range": [1.8, 1.5, 1.2], "range_without_RPBE": [0.9, 0.7, 0.6]}}, "backward": {"rev-vdW-DF2_zero_point_change_to_the_top_eV": -0.03, "rev-vdW-DF2_prefactor_over_the_top_at_300_°C_per_s": "6.7e+12", "log10_rate_constant_per_s": {"rev-vdW-DF2": [6.6, 7.7, 8.5], "r²SCAN+rVV10": [6.2, 7.4, 8.2], "optB88-vdW": [6.9, 8.0, 8.7], "RPBE": [6.3, 7.5, 8.3], "range": [0.7, 0.6, 0.5], "range_without_RPBE": [0.7, 0.6, 0.5]}}, "from_the_gas": {"about": "Of an ideal gas that is trapped at every collision, and then either leaves or takes this step, on 15 sites a nm².", "collisions_per_site_and_s_at_10_Pa": [6800.0, 6200.0, 5700.0], "log10_chance_per_collision": {"rev-vdW-DF2": [0.0, 0.0, 0.0], "r²SCAN+rVV10": [0.0, 0.0, 0.0], "optB88-vdW": [0.0, 0.0, 0.0], "RPBE": [-0.5, -1.1, -1.5], "range": [0.5, 1.1, 1.5], "range_without_RPBE": [0.0, 0.0, 0.0]}}}, "in_rev-vdW-DF2": {"apart": {"Al(N(CH3)2)Cl2*": "Al to 4 Al and 1 Ti; N to 1 Al; Cl to 1 Al", "AlCl2*": "Al to 4 Al and 1 Ti; Cl to 1 Al", "N(CH3)2*": "N to 2 Al"}, "along_the_path": {"before": {"eV_against_the_top_on_the_structures_mesh": -0.94, "parting_Al1–N6_Å": 1.99, "bonded": "Al to 4 Al and 1 Ti; N to 1 Al; Cl to 1 Al"}, "top": {"eV_against_the_top_on_the_structures_mesh": 0.0, "parting_Al1–N6_Å": 3.15, "bonded": "Al to 4 Al and 1 Ti; N to 1 Al; Cl to 1 Al"}, "after": {"eV_against_the_top_on_the_structures_mesh": -0.6, "parting_Al1–N6_Å": 3.77, "bonded": "Al to 4 Al and 1 Ti; N to 2 Al; Cl to 1 Al"}}, "at_the_top": {"bonds_to_the_slab_Å": {"Al1–Ti(s)": [2.61], "Al1–Al(s)": [2.84, 2.9, 2.92, 2.92], "N6–Al(s)": [1.87], "Cl12–Al(s)": [2.44]}, "own_bonds_Å": {"C2–N6": 1.46, "N6–C7": 1.46, "Al1–Cl11": 2.16, "Al1–Cl12": 2.34}, "bader_charge_e": -1.44, "bader_charges_e": {"Al1": 0.97, "C2": 0.33, "N6": -1.38, "C7": 0.32, "Cl11": -0.81, "Cl12": -0.86}, "work_function_eV": {"clean": 4.3, "with_it": 4.48}, "d_band_centre_of_the_bonded_atoms_when_clean_eV": 1.23, "largest_move_of_a_slab_atom_Å": 0.19, "wavenumbers_cm-1": "110i 48 56 61 70 112 131 145 155 174 189 205 237 263 313 321 464 489 929 1038 1063 1109 1130 1224 1386 1407 1410 1422 1436 1461 2862 2869 2898 2912 2972 2987", "structure_Å": "Al1 0.00 0.00 1.35; C2 1.73 -3.42 2.74; H3 1.10 -3.12 3.59; H4 2.63 -3.93 3.15; H5 1.17 -4.14 2.13; N6 2.11 -2.25 1.95; C7 2.89 -1.31 2.75; H8 3.79 -1.80 3.16; H9 3.21 -0.45 2.14; H10 2.30 -0.93 3.60; Cl11 -1.12 -0.91 2.96; Cl12 1.19 1.68 2.46; Ti(s) 0.14 -0.06 -1.26; Al(s) -1.25 -2.25 -0.04; Al(s) 1.56 2.12 0.09; Al(s) 1.53 -2.16 0.17; Al(s) -1.25 2.11 -0.08"}}, "notes": ["No barrier was sought between the gas and its adsorbed state."], "run_times": ["a search for a fragment's poses with the learned potential PET-MAD (96 atoms): 792 s on 16 vCPUs (Intel Xeon).", "a search for a step's saddles with the learned potential PET-MAD (96 atoms): 1,781 s on 16 vCPUs (AMD EPYC).", "rev-vdW-DF2 search for a saddle and its ends in our DFT code, with the learned potential PET-MAD choosing the steps, 2 runs (96 atoms): 370 to 371 s each on 16 vCPUs (AMD EPYC).", "rev-vdW-DF2 relaxation of a slab in our DFT code (84 atoms): 22 s on 16 vCPUs (AMD EPYC).", "rev-vdW-DF2 single point on a slab in our DFT code, with a search for lower electronic states, 3 runs (84 to 96 atoms): 16 to 228 s each on 16 vCPUs (AMD EPYC).", "r²SCAN+rVV10 single point on a slab in our DFT code, with a search for lower electronic states, 2 runs (84 to 96 atoms): 87 to 229 s each on 16 vCPUs (AMD EPYC, Intel Xeon).", "optB88-vdW single point on a slab in our DFT code, with a search for lower electronic states, 2 runs (84 to 96 atoms): 23 to 62 s each on 16 vCPUs (AMD EPYC, Intel Xeon).", "RPBE single point on a slab in our DFT code, with a search for lower electronic states, 2 runs (84 to 96 atoms): 21 to 45 s each on 16 vCPUs (AMD EPYC, Intel Xeon).", "searches for saddles and their ends with a learned potential, and not DFT (96 atoms): 45 s on one shared H100.", "rev-vdW-DF2 force constants of an adsorbate by finite differences in our DFT code, 2 runs (96 atoms): 687 to 778 s each on 16 vCPUs (Intel Xeon)."]}